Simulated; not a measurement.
{"formula": "HfSiO4", "space_group": "I4_1/amd", "property": "point defect", "of": {"defect": "interstitial H"}, "method": {"name": "r²SCAN supercell at one k-point, searched from several starting structures in PBEsol, corrected for its size, and set against HSE06's band edges, with the energies of the states that are stable or nearly so from a larger supercell of 252 atoms", "program": "VASP 6.6.1, with our DFT code for the band edges and the permittivity, and pydefect 0.10.1 for the correction", "known_error": "Hydrogen's levels were 0.07 eV from measured ones on average in eight semiconductors, though in wide gaps it came out deep where a shallow state is also seen; formation energies were 0.5 eV off for Schottky and Frenkel pairs, nearly all in halides, and a like calculation of neutral oxygen vacancies was 0.8 eV off; those tests had no larger supercell."}, "notes": ["Charges from +1 to −1 were calculated, in a supercell of 96 atoms whose images lie 11.1 Å apart. There, at one mean-value k-point, away from Γ, VASP relaxed twelve defect structures with PBEsol, and then, with r²SCAN, the best at each charge that the defect held. A relaxation stops, often at its first step in the second functional, once it is predicted to gain under 4 meV more in the first or 8 meV in the second, and that gain is counted. One that runs out of steps may have up to 50 meV left. The size correction (after Kumagai and Oba) uses a static permittivity of 11.6.", "Only its likeliest places were calculated, so a lower one may have been missed. Only the nearest neighbours are listed, so longer bonds may be left out. HSE06 often makes so wide a gap too narrow, by a few tenths of an eV or, in the widest, by over 2 eV, so levels may lie further from one edge or both than is given, and one just inside the true gap may be missed. The edges' error also passes into the formation energies of charged states, and of those with a shallow or localised carrier.", "The remaining notes are on the crystal's structure and ground state.", "The gap in r²SCAN is typically 20 to 30% too narrow, by our tests."], "structure": {"origin_choice": 2, "cell": {"a": 6.582, "c": 5.971}, "sites": [["Hf", "4a", 0, 0.75, 0.125], ["Si", "4b", 0, 0.25, 0.375], ["O", "16h", 0, 0.0654, 0.1949]], "relaxed_in": "r²SCAN", "starting_structure": "a measured one from the Crystallography Open Database"}, "values": {"host_band_gap_eV": 7.24, "stable_charges": [1, -1], "transition_levels": [{"charges": "+1/-1", "above_valence_band_eV": 4.61, "below_conduction_band_eV": 2.64}], "formation_energy_with_fermi_level_at_valence_band_top_eV": {"+1": -1.83, "-1": 7.38}, "formation_energy_with_fermi_level_in_mid_gap_eV": 1.79, "growth_for_these_energies": {"favours_the_defect": "most", "chemical_potentials_from_elements_at_0_K_eV": {"H": -0.71}, "in_equilibrium_with": ["H₂ gas at 1000 K and 1 bar"]}}, "ground_state": {"method": "r²SCAN", "program": "our DFT code", "energy_above_hull_meV_per_atom": 0, "magnetic_order": "none"}, "notes_on_the_results": {"notes": ["Aligned by the mean electrostatic potential, HSE06's valence-band top lies 0.81 eV below r²SCAN's, and its conduction-band bottom 0.50 eV above r²SCAN's, whose gap is 5.94 eV with the supercell's settings. These values leave out spin–orbit coupling, which hardly changes the ground state's gap. Unless it is said below, a deep level stays put while those edges move, so its depth changes by that edge's shift.", "With r²SCAN, VASP also relaxed the states that are stable or nearly so in a larger supercell, of 252 atoms whose images lie 14.5 Å apart, and corrected them likewise. That changed their energies by 0.00 eV at +1, −0.01 eV at 0 and −0.02 eV at −1. The results include those changes, while the structures and any other state's energy are the first cell's. Counting from the valence-band top, the first cell alone gave (+1/−1) at 4.61 eV.", "The level (+1/−1) takes more than one electron at once (negative U), and there the charge 0 lies 1.30 eV higher.", "At a charge of +1, it has 1 O at 1.03 Å. At a charge of −1, it has 2 Si at 1.61 Å.", "With the Fermi level at the valence-band top, the formation energy is 4.07 eV at a charge of 0. By these runs that charge is never stable.", "H₂ is taken as no richer than at 1000 K and 1 bar, and all else is at 0 K. Steam and hydrogen's other gaseous compounds are counted only as solids at 0 K, so in a crystal that hydrogen reduces easily the true formation energy is higher. With the Fermi level less than 1.83 eV above the valence-band top its energy is below zero, so it would form until it had pushed the Fermi level back."]}, "run_times": {"this_property": ["Our DFT code, r²SCAN single point (12 atoms, 4×4×4 k-mesh): 4 s on 4 vCPUs (AMD EPYC 9R45).", "Our DFT code, HSE06 single point with band energies (12 atoms, 45 k-points, bands at 6 k-points): 41 s on 16 vCPUs (AMD EPYC).", "Our DFT code, r²SCAN single point with band energies (12 atoms, 192 k-points, bands at 4 k-points): 10 s on 4 vCPUs (AMD EPYC).", "Our DFT code, r²SCAN DFPT Γ-point phonons, permittivity and Born charges with their ground state (12 atoms, 4×4×4 k-mesh, further k-points of its own for the field's response): 31 s on 4 vCPUs (AMD EPYC 9R45).", "pydefect, finite-size charge corrections, 14 runs: 2 to 3 s each on 4 vCPUs, summing to 38 s.", "Its runs, timed or not, include those on the perfect crystal, and any on an element, but not those behind its hull of competing phases."]}}